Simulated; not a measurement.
{"formula": "La12Rh6Sn", "space_group": "Im-3", "property": "orbital make-up of the electronic states", "method": {"name": "r²SCAN, with Löwdin's projections of the states", "program": "our DFT code", "known_error": "In our tests on 61 crystals, our DFT code and VASP agreed within 0.05 eV on a centre and 1 point on a share nine times in ten, but another choice of orbitals often changes a share by 10 to 60% of itself, and typically moves a centre by 0.1 eV, or by 0.3 for an early metal's d and 0.7 for a metal's p."}, "notes": ["Our DFT code projects the states on free atoms' orbitals, made orthogonal by Löwdin's method, and our own script averages over energy, so counts and shares are approximate.", "A shell's centre is the mean energy of the middle 80% of its filled states, over all its element's atoms, and its marks are the means around their 10% and 90% points. Its count includes its share of the bonds, so a formally empty shell has one too.", "Energies are from the Fermi level, and states are counted down to −12 eV, or −17 for La 5d, Sn 5s and Sn 5p. A shell may have gaps between its marks, so its centre is a mean and needn't be a level. Weight in a distant band can pull a mark far out, and the centre too.", "Densities of states are of both spins, and are converged to about 5%, except beside narrow peaks and in dips. Those at the Fermi level are averaged over about 0.1 eV, so beside a steep edge they take in its tail.", "The rest of the states lies in shells that aren't named, such as most elements' outer s, or in no orbital, as between the atoms. Most metals' empty p shells aren't projected on, so their neighbours' counts and shares take in part of that weight.", "The d shell of La is wide enough to take in part of the neighbours' states, so its weight in the filled states and at the Fermi level can be too high.", "The f shell of La is empty in the free atom, so its count is mixed in from other states, and its weight in the filled states and at the Fermi level depends much on the projection.", "These states are calculated without spin–orbit coupling, which would split Sn 5p."], "structure": {"cell": {"a": 10.372}, "sites": [["La", "24g", 0, 0.1828, 0.3111], ["Rh", "12e", 0.1394, 0, 0.5], ["Sn", "2a", 0, 0, 0]], "relaxed_in": "r²SCAN", "starting_structure": "a calculated one from the Alexandria database"}, "values": {"filled_shells": {"La 5d": {"electrons_per_atom": 2.1, "centre_eV": -1.68, "lower_mark_eV": -3.3, "upper_mark_eV": -0.2}, "La 4f": {"electrons_per_atom": 0.2, "centre_eV": -1.71, "lower_mark_eV": -3.1, "upper_mark_eV": -0.2}, "Rh 4d": {"electrons_per_atom": 8.3, "centre_eV": -2.51, "lower_mark_eV": -3.3, "upper_mark_eV": -1.5}, "Sn 5s": {"electrons_per_atom": 1.5, "centre_eV": -6.95, "lower_mark_eV": -7.0, "upper_mark_eV": -5.4}, "Sn 5p": {"electrons_per_atom": 3.1, "centre_eV": -1.56, "lower_mark_eV": -2.7, "upper_mark_eV": -0.4}}, "states_at_the_fermi_level_per_eV_per_atom": 0.66, "mean_states_per_eV_per_atom_in_ranges_from_the_fermi_level": {"−1.5 to 0 eV": 0.79, "−0.3 to 0 eV": 0.89, "0 to 0.3 eV": 0.53, "0 to 1.5 eV": 1.09}, "shares_at_the_fermi_level_percent": {"La 5d": 65, "Rh 4d": 10, "La 4f": 5, "Sn 5p": 2, "the rest": 17}, "states_at_the_fermi_level_per_eV_per_atom_of_its_element": {"La 5d": 0.68, "La 4f": 0.053, "Rh 4d": 0.21, "Sn 5s": 0.003, "Sn 5p": 0.28}}, "ground_state": {"method": "r²SCAN", "program": "our DFT code", "energy_above_hull_meV_per_atom": 23, "magnetic_order": "none"}, "notes_on_the_results": {"notes": ["Within 1.5 eV of the Fermi level the density of states, per eV and atom and averaged over about 0.1 eV, is highest (1.77) at +1.25 eV. Within 1.5 eV of the Fermi level it is lowest (0.27) at −1.25 eV."]}, "run_times": {"this_property": ["Our DFT code, r²SCAN single point with density of states (19 atoms, 5×5×5 k-mesh, 9×9×9 k-mesh for the density of states): 44 s on 16 vCPUs (AMD EPYC)."]}}